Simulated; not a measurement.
{"formula": "LiV2B6", "space_group": "P6/mmm", "property": "plasma frequency and Fermi velocity", "method": {"name": "r²SCAN", "program": "The DFT code and BoltzTraP2 26.3.1", "known_error": "In our tests on 28 metals, its plasma frequencies missed the measured ones by 13% in the median and were mostly too high, most of all in the magnets Fe and FeSn, at 1.7 and 2.6 times the measured."}, "notes": ["BoltzTraP2 interpolated the bands from 592 irreducible k-points. The sums over the Fermi surface are at 300 K, without spin–orbit coupling. The plasma frequency is Drude's, unscreened. All electrons are taken to have one mean free path λ, which isn't calculated. Correlations that make electrons heavier are left out."], "caution": "The crystal's structure or ground state is in some doubt; see the notes after the results.", "structure": {"cell": {"a": 5.155, "c": 3.045}, "sites": [["Li", "1a", 0, 0, 0], ["V", "2c", "1/3", "2/3", 0], ["B", "6k", 0.3333, 0, 0.5]], "relaxed_in": "r²SCAN", "starting_structure": "a calculated one from the Alexandria database"}, "values": {"plasma_frequency_eV": 4.2, "rms_fermi_velocity_1e5_m_per_s": 4.28, "resistivity_times_mean_free_path_1e-16_ohm_m2": 12.6, "lowest_plasma_frequency_eV": 2.96, "highest_plasma_frequency_eV": 4.7, "resistivity_times_mean_free_path_along_best_axis_1e-16_ohm_m2": 10.3, "resistivity_times_mean_free_path_along_worst_axis_1e-16_ohm_m2": 23.0}, "ground_state": {"method": "r²SCAN", "program": "dft", "energy_above_hull_meV_per_atom": 33, "magnetic_order": "none"}, "notes_on_the_results": {"notes": ["The plasma frequency is 4.70 eV in the ab plane and 2.96 along c, with a root mean square of 4.20. On their own k-mesh, these sums have 0.29 states per eV and atom at the Fermi level.", "The resistivity times λ is 10.3 × 10⁻¹⁶ Ω m² in the ab plane and 23.0 along c, with a harmonic mean of 12.6.", "The remaining notes are on the crystal's structure and ground state.", "The crystal lies 33 meV per atom above another structure of this formula, one from our own calculations in space group R-3m."]}, "run_times": {"this_property": ["r²SCAN single point with band energies, 2 runs (9 atoms, 832 k-points): 8 s (bands at 96 k-points) and 10 s (bands at 252 k-points) on 4 vCPUs (Intel Xeon).", "r²SCAN single point with band energies, 3 runs (9 atoms, 832 k-points): from 7 s (bands at 320 k-points) to 8 s (bands at 592 k-points) on 16 vCPUs (Intel Xeon), summing to 22 s.", "BoltzTraP2, band interpolation and Boltzmann transport, 3 runs (9 atoms, 4 bands): from 5 s (96 irreducible k-points) to 8 s (592 irreducible k-points) on 4 vCPUs (Intel Xeon), summing to 18 s.", "Together these used 8.3 vCPU-minutes."]}}